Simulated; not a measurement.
{"material": "amorphous SiO₂/largely crystalline HfO₂ with an oxide layer of 50% Lu and 50% P", "family": "dipole layers between amorphous silica and largely crystalline hafnia", "design": {"dopant": "P", "codopant": "Lu", "share": 50}, "added_cations_1e14_per_cm2": {"Lu": 3.63, "P": 3.63}, "method": "Learned potentials made this structure. NEP89 quenched the two films, and PET-MAD relaxed them, and then, with every mass set to 25 u, melted the middle of the stack at 5000 K, held it at 3200 K for 4.5 ps, cooled it to 1400 K in 9 ps and then to 100 K, and relaxed it. r²SCAN at 500 eV (PAW, Γ point, dipole correction) then relaxed it for up to 12 steps, towards 0.12 eV/Å. Atoms tagged 0 stayed where the potentials put them, and those tagged 2 moved as one body. The undoped stacks' and crystalline oxides' values were calculated beforehand in the DFT code, with the same PAW files. A threshold shift is the vacuum step of a blank, which is the same stack with a layer of HfO₂, less this stack's. In trials with P alone, no chain of bonds joined the silica to the hafnia in 3 of 16 cells. The shift of such a cell is that of two separate faces with the oxide between them, and not of a bonded gate stack.", "check_against_measurements": "This method missed its check: for six elements, differences between mean shifts were 0.32 V off, where 0.25 was allowed and predicting no change gives 0.44. That supports a large change's direction, and not its size. The other quantities are unchecked. No measured shift was compared for Lu. No measured shift was compared for P.", "limits": "There is no silicon channel, gate metal or fixed charge, and the layer was put at the interface by hand. The potentials have no explicit long-range electrostatics. PET-MAD's energies favour large dipoles more than r²SCAN's do, so it probably exaggerates differences between layers. The slab's free faces can set its gap. The melt's height is fixed by an assumed volume for each oxide, which the added thickness mostly repeats.", "note": "This is one small glass. Its step scatters from glass to glass by 0.6 to 1.2 V, depending on the layer, so only the mean of many is a prediction. A state's shares are as the DFT code divides it among the atoms, and another division would give other shares.", "zero_of_the_shifts": "The blank only adds HfO₂ to HfO₂, which should shift nothing, yet its vacuum step lies 0.26 ± 0.05 V from that of the stack with no layer, for an unknown cause. So the zero of these shifts is unsure by about that much, and those from the blank were mostly more negative than the measured ones.", "threshold_shift_of_all_cells_V": {"mean": -0.295, "standard_error": 0.094, "cells": 126, "mean_from_the_stack_with_no_layer": -0.034}, "r2SCAN": {"vacuum_step_hafnia_less_silica_eV": 0.318, "slab_gap_eV": 3.247, "highest_filled_state_shares": {"O": 0.95, "Si": 0.0, "Hf": 0.04, "Lu": 0.0, "P": 0.01}, "lowest_empty_state_shares": {"O": 0.63, "Si": 0.15, "Hf": 0.0, "Lu": 0.21, "P": 0.01}, "threshold_shift_V": -1.489, "largest_force_left_eV_per_angstrom": 0.119, "dopants": {"Lu": {"effective_coordination_number": 4.66, "oxygen_bond_angstrom": 2.169, "share_of_its_oxygens_on_Si": 0.31, "share_of_its_oxygens_on_Hf": 0.23}, "P": {"effective_coordination_number": 3.87, "oxygen_bond_angstrom": 1.54, "share_of_its_oxygens_on_Si": 0.06, "share_of_its_oxygens_on_Hf": 0.5}}, "Si_O_Si_bridges": 46, "oxygens_on_one_Si": 4, "O_O_bonds": 0}, "structure_from_the_learned_potentials": {"cell_angstrom": [10.5, 10.5, 30.0], "elements": "O O O O O Si Si O O O O O O O Si O O Si O O O Si Si Si Si O O Si O O O Si O Si O O O O O O O Si O O O Si O Si O O Si Si O O Si O Si O O Si Si O O O Si O Si O O Si O Si Hf Hf Hf Hf Hf O O O O Hf O O Hf O Hf Hf Hf O O O O Hf O Hf O O O O O O O O O O O O O O O Hf Hf O Hf O Hf O O O Hf O Hf O O O O Hf O Hf O Hf Hf Hf O O O O O O O O O Hf O O O Lu Lu O O O O P O O O P P O O Lu O O P Lu O O", "tags": "111011110011111000011110100010110000011011011000010000010010110001100001212121212122212122111222111222212211211212212212111122111111212212212211111111111111111111111111", "positions_angstrom": [[2.906, 8.432, 12.92], [2.277, 7.561, 10.504], [2.262, 4.596, 10.114], [6.349, 4.383, 5.884], [6.932, 8.976, 9.401], [3.169, 7.292, 11.832], [2.357, 4.467, 11.709], [4.713, 7.334, 11.404], [3.03, 7.819, 6.237], [0.044, 4.913, 8.615], [10.421, 0.351, 9.984], [8.731, 3.893, 12.577], [7.776, 10.213, 11.656], [5.975, 5.152, 11.729], [2.381, 9.922, 13.168], [4.617, 9.996, 6.405], [5.6, 1.878, 5.891], [1.66, 4.864, 8.671], [2.139, 3.711, 7.639], [2.638, 5.884, 12.43], [7.353, 7.543, 11.551], [5.374, 3.659, 11.81], [2.458, 8.802, 9.495], [7.954, 4.515, 6.149], [6.122, 6.613, 11.042], [3.749, 8.804, 8.586], [10.024, 2.492, 7.57], [2.183, 3.877, 6.018], [5.98, 2.88, 10.451], [4.959, 3.397, 7.964], [1.66, 1.832, 11.169], [9.867, 3.377, 11.601], [3.728, 3.622, 5.588], [8.817, 10.15, 6.285], [9.662, 0.844, 5.553], [1.021, 2.878, 5.423], [1.15, 9.013, 8.584], [5.969, 2.859, 13.075], [6.329, 6.455, 9.429], [2.187, 6.271, 8.076], [0.759, 4.115, 12.15], [3.055, 1.015, 11.022], [5.723, 0.973, 8.363], [9.369, 8.583, 10.104], [2.633, 10.089, 10.426], [6.803, 7.678, 8.436], [1.872, 5.429, 5.61], [10.202, 9.527, 9.067], [5.679, 7.827, 7.267], [3.429, 0.554, 12.559], [5.149, 3.364, 6.336], [10.038, 2.383, 5.943], [9.385, 9.998, 7.786], [8.171, 4.303, 7.764], [5.798, 0.552, 6.781], [3.852, 1.782, 9.892], [9.48, 3.697, 8.512], [8.848, 3.365, 5.403], [9.854, 1.78, 12.089], [4.233, 8.568, 7.072], [7.872, 8.896, 10.761], [9.366, 3.27, 10.071], [7.244, 10.468, 6.402], [8.555, 5.945, 5.632], [9.135, 7.288, 6.352], [3.726, 3.605, 11.944], [5.18, 2.286, 9.134], [8.223, 7.359, 7.71], [0.26, 7.228, 6.529], [1.817, 6.752, 6.565], [8.934, 8.699, 5.55], [0.447, 0.77, 11.42], [1.002, 1.385, 24.161], [5.202, 4.876, 20.408], [3.596, 3.135, 23.076], [10.439, 8.334, 20.417], [8.844, 6.635, 23.053], [4.134, 1.517, 18.965], [2.48, 4.883, 22.781], [3.915, 6.595, 21.026], [7.725, 4.886, 22.768], [2.745, 2.95, 19.247], [4.967, 3.139, 24.55], [7.409, 10.129, 24.586], [6.261, 1.383, 24.172], [9.651, 10.168, 20.76], [3.597, 6.636, 23.073], [10.464, 6.778, 17.07], [8.842, 10.134, 23.052], [2.153, 3.132, 24.597], [0.895, 10.168, 12.505], [1.113, 3.412, 20.337], [3.887, 3.149, 20.973], [6.262, 4.884, 24.17], [10.211, 3.134, 24.528], [1.006, 4.882, 24.163], [9.102, 4.937, 18.891], [7.856, 4.849, 15.092], [8.246, 6.564, 16.926], [5.006, 1.391, 22.591], [5.007, 8.385, 22.589], [7.41, 6.635, 24.584], [2.152, 6.635, 24.59], [3.863, 10.125, 20.861], [7.726, 8.384, 22.765], [10.254, 1.388, 22.571], [6.39, 3.081, 20.446], [9.099, 3.184, 20.889], [10.254, 8.389, 22.573], [1.095, 5.932, 18.434], [7.675, 10.148, 16.997], [6.263, 8.382, 24.168], [7.834, 3.257, 19.012], [7.41, 3.136, 24.586], [1.005, 8.386, 24.161], [4.048, 8.187, 18.991], [3.595, 10.138, 23.073], [4.966, 10.138, 24.544], [7.379, 2.782, 17.104], [2.151, 10.135, 24.594], [3.182, 10.124, 18.89], [9.029, 6.69, 20.86], [5.444, 1.256, 20.557], [6.37, 10.082, 21.113], [10.212, 6.636, 24.527], [4.966, 6.636, 24.549], [9.458, 1.917, 18.613], [5.397, 8.463, 20.565], [1.144, 6.597, 20.884], [2.64, 6.796, 19.478], [6.58, 4.986, 18.798], [10.426, 5.002, 20.438], [8.843, 3.136, 23.053], [10.404, 1.536, 20.332], [2.478, 1.387, 22.778], [10.254, 4.883, 22.575], [1.64, 8.718, 19.461], [2.481, 8.388, 22.78], [5.004, 4.889, 22.59], [1.688, 1.064, 19.546], [10.21, 10.14, 24.527], [7.725, 1.384, 22.775], [9.606, 7.79, 18.626], [7.801, 6.644, 19.103], [6.393, 6.686, 20.583], [2.236, 10.267, 17.113], [1.114, 8.211, 16.225], [8.999, 1.292, 16.566], [6.592, 3.17, 15.26], [2.212, 10.011, 14.755], [2.271, 3.477, 14.843], [9.418, 6.662, 14.864], [1.858, 3.225, 17.369], [1.337, 9.734, 16.032], [0.784, 5.141, 15.96], [3.634, 4.906, 19.08], [6.908, 8.689, 18.921], [7.94, 6.428, 15.392], [6.671, 10.079, 18.128], [6.801, 7.164, 14.855], [10.437, 2.946, 15.658], [9.902, 4.61, 14.29], [7.909, 1.73, 14.635], [5.196, 10.074, 17.765], [1.34, 3.624, 16.001], [7.685, 1.568, 12.613], [0.022, 10.434, 15.893], [6.917, 0.845, 19.035]]}, "structure_after_r2SCAN": {"cell_angstrom": [10.5, 10.5, 30.0], "elements": "O O O O O Si Si O O O O O O O Si O O Si O O O Si Si Si Si O O Si O O O Si O Si O O O O O O O Si O O O Si O Si O O Si Si O O Si O Si O O Si Si O O O Si O Si O O Si O Si Hf Hf Hf Hf Hf O O O O Hf O O Hf O Hf Hf Hf O O O O Hf O Hf O O O O O O O O O O O O O O O Hf Hf O Hf O Hf O O O Hf O Hf O O O O Hf O Hf O Hf Hf Hf O O O O O O O O O Hf O O O Lu Lu O O O O P O O O P P O O Lu O O P Lu O O", "tags": "111011110011111000011110100010110000011011011000010000010010110001100001212121212122212122111222111222212211211212212212111122111111212212212211111111111111111111111111", "positions_angstrom": [[2.894, 8.482, 12.925], [2.27, 7.595, 10.512], [2.282, 4.623, 10.107], [6.349, 4.383, 5.884], [6.939, 8.987, 9.386], [3.167, 7.336, 11.842], [2.354, 4.5, 11.716], [4.708, 7.391, 11.392], [3.03, 7.819, 6.237], [0.044, 4.913, 8.615], [10.398, 0.364, 9.972], [8.712, 3.977, 12.533], [7.793, 10.258, 11.634], [5.949, 5.186, 11.722], [2.372, 9.977, 13.159], [4.617, 9.996, 6.405], [5.6, 1.878, 5.891], [1.66, 4.864, 8.671], [2.139, 3.711, 7.639], [2.659, 5.918, 12.418], [7.351, 7.566, 11.537], [5.361, 3.687, 11.799], [2.458, 8.823, 9.499], [7.954, 4.515, 6.149], [6.105, 6.647, 11.044], [3.749, 8.804, 8.586], [10.024, 2.492, 7.57], [2.183, 3.877, 6.018], [5.964, 2.9, 10.441], [4.959, 3.397, 7.964], [1.627, 1.857, 11.126], [9.863, 3.422, 11.601], [3.728, 3.622, 5.588], [8.817, 10.15, 6.285], [9.662, 0.844, 5.553], [1.021, 2.878, 5.423], [1.15, 9.013, 8.584], [5.967, 2.899, 13.062], [6.315, 6.47, 9.429], [2.187, 6.271, 8.076], [0.757, 4.153, 12.107], [3.026, 1.05, 10.997], [5.723, 0.973, 8.363], [9.368, 8.584, 10.101], [2.636, 10.125, 10.39], [6.803, 7.678, 8.436], [1.872, 5.429, 5.61], [10.202, 9.527, 9.067], [5.679, 7.827, 7.267], [3.418, 0.6, 12.525], [5.149, 3.364, 6.336], [10.038, 2.383, 5.943], [9.385, 9.998, 7.786], [8.171, 4.303, 7.764], [5.798, 0.552, 6.781], [3.827, 1.81, 9.863], [9.48, 3.697, 8.512], [8.848, 3.365, 5.403], [9.837, 1.822, 12.093], [4.233, 8.568, 7.072], [7.874, 8.925, 10.761], [9.36, 3.267, 10.065], [7.244, 10.468, 6.402], [8.555, 5.945, 5.632], [9.135, 7.288, 6.352], [3.719, 3.618, 11.925], [5.172, 2.29, 9.137], [8.223, 7.359, 7.71], [0.26, 7.228, 6.529], [1.817, 6.752, 6.565], [8.934, 8.699, 5.55], [0.413, 0.803, 11.408], [1.136, 1.92, 24.066], [5.311, 5.385, 20.325], [3.73, 3.671, 22.981], [10.515, 8.849, 20.325], [8.978, 7.17, 22.958], [4.211, 2.029, 18.827], [2.614, 5.419, 22.685], [4.02, 7.115, 20.923], [7.859, 5.421, 22.673], [2.846, 3.475, 19.159], [5.101, 3.675, 24.454], [7.543, 10.665, 24.491], [6.395, 1.919, 24.077], [9.768, 10.692, 20.678], [3.731, 7.172, 22.978], [10.426, 7.022, 17.087], [8.976, 10.67, 22.957], [2.287, 3.668, 24.502], [0.89, 10.196, 12.471], [1.228, 3.93, 20.262], [4.021, 3.663, 20.862], [6.395, 5.42, 24.074], [10.345, 3.67, 24.433], [1.14, 5.418, 24.068], [9.252, 5.499, 18.69], [7.666, 5.226, 15.013], [8.196, 6.983, 16.817], [5.14, 1.927, 22.496], [5.141, 8.921, 22.494], [7.544, 7.17, 24.489], [2.286, 7.171, 24.494], [3.979, 10.66, 20.733], [7.86, 8.92, 22.67], [10.387, 1.924, 22.476], [6.522, 3.566, 20.318], [9.219, 3.759, 20.763], [10.388, 8.924, 22.478], [1.181, 6.331, 18.417], [7.612, 10.567, 16.773], [6.397, 8.918, 24.073], [7.989, 3.815, 18.936], [7.543, 3.672, 24.491], [1.139, 8.921, 24.065], [4.108, 8.708, 18.911], [3.728, 10.674, 22.977], [5.099, 10.674, 24.449], [7.52, 3.262, 17.046], [2.285, 10.671, 24.498], [3.231, 10.635, 18.772], [9.128, 7.189, 20.754], [5.541, 1.762, 20.435], [6.486, 10.599, 20.982], [10.346, 7.172, 24.432], [5.1, 7.172, 24.454], [9.531, 2.372, 18.565], [5.477, 8.988, 20.473], [1.248, 7.131, 20.812], [2.73, 7.311, 19.406], [6.697, 5.502, 18.746], [10.552, 5.539, 20.327], [8.977, 3.671, 22.958], [10.527, 2.06, 20.268], [2.612, 1.923, 22.683], [10.388, 5.419, 22.48], [1.712, 9.226, 19.393], [2.615, 8.924, 22.684], [5.138, 5.425, 22.495], [1.785, 1.582, 19.464], [10.344, 10.676, 24.431], [7.859, 1.92, 22.679], [9.663, 8.265, 18.523], [7.846, 7.194, 19.014], [6.49, 7.219, 20.512], [2.147, 10.635, 17.055], [1.081, 8.48, 16.26], [9.071, 1.642, 16.568], [6.55, 3.447, 15.29], [2.204, 10.149, 14.73], [2.306, 3.852, 14.732], [9.36, 6.909, 14.74], [1.961, 3.634, 17.261], [1.288, 9.988, 16.002], [0.711, 5.428, 15.888], [3.755, 5.418, 18.984], [6.879, 9.15, 18.73], [7.886, 6.821, 15.289], [6.615, 10.522, 17.914], [6.8, 7.616, 14.728], [10.523, 3.188, 15.598], [9.702, 4.798, 14.311], [7.991, 2.107, 14.661], [5.146, 10.526, 17.522], [1.386, 3.97, 15.898], [7.689, 1.615, 12.704], [-0.021, 10.684, 15.777], [6.875, 1.265, 18.813]]}, "run_times": ["melt and quench of 2 cells with the learned potential PET-MAD, 64 runs (168 atoms): 2,691 to 5,800 s each on 4 vCPUs (AMD EPYC, Intel Xeon).", "r²SCAN relaxation, 128 runs (168 atoms): 142 to 1,393 s each on 16 vCPUs (AMD EPYC, Intel Xeon).", "HSE06 single point, 4 runs (168 atoms): 432 to 876 s each on 16 vCPUs (AMD EPYC, Intel Xeon)."]}